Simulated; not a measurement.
{"formula": "CsMnS2", "space_group": "C2/c", "property": "electric field gradients and quadrupole couplings", "method": {"name": "r²SCAN+rVV10", "program": "dft", "known_error": "In our tests on 74 crystals, none a known magnet or with a U, 83 quadrupole couplings lay typically 10% from the measured ones, but small ones can be far off, and in four salts with nearly degenerate d orbitals Fe's Mössbauer splittings were mostly 1.6 to 3 times too large."}, "notes": ["The gradients are for atoms at rest. Vzz is the tensor's principal value of largest size. A coupling is the size of eQVzz/h, for the isotope's tabulated quadrupole moment Q (Stone, IAEA, INDC(NDS)-0833, 2021).", "The gradients are those of the magnetic state, whose order, uneven filling of the orbitals or slight distortion can give a site a gradient or an asymmetry that the structure's symmetry forbids. Where it makes a site's atoms differ, the largest is given. An NQR line leaves out the hyperfine field of that order, which would split it.", "The remaining notes are on the crystal's structure and ground state.", "Without a U, the gap in r²SCAN+rVV10 of a compound with moments on an open d shell can be several times too narrow.", "r²SCAN+rVV10 can choose the wrong magnetic order, or give one to a crystal that really has none."], "values": {"sites": {"Cs": {"Vzz_1e21_V_per_m2": 5.96, "asymmetry": 0.48, "isotope": "133Cs", "quadrupole_coupling_size_MHz": 0.494, "highest_NQR_line_MHz": 0.103}, "Mn": {"Vzz_1e21_V_per_m2": 0.32, "asymmetry": 0.38, "Vzz_axis": "along b", "isotope": "55Mn", "quadrupole_coupling_size_MHz": 2.57, "highest_NQR_line_MHz": 0.751}, "S": {"Vzz_1e21_V_per_m2": -6.34, "asymmetry": 0.25, "isotope": "33S", "quadrupole_coupling_size_MHz": 10.6, "highest_NQR_line_MHz": 5.38}}}, "structure": {"cell": {"a": 7.687, "b": 11.629, "c": 5.771, "beta": 111.24}, "sites": [["Cs", "4e", 0, 0.1543, 0.25], ["Mn", "4e", 0, 0.505, 0.25], ["S", "8f", 0.1997, 0.4169, 0.1026]], "relaxed_in": "r²SCAN+rVV10", "starting_structure": "a calculated one, made by putting other elements into a structure from the Materials Project or the Crystallography Open Database and relaxing it with the learned potential PET-OMat"}, "ground_state": {"method": "r²SCAN+rVV10", "program": "dft", "energy_above_hull_meV_per_atom": 39, "magnetic_order": "antiferromagnetic"}, "notes_on_the_results": {"notes": ["By Löwdin's projections, Mn's d orbitals hold 5.50 electrons, and dxy + dx²−y² − (dxz + dyz)/2 − dz² is −0.24, with z along the axis of Vzz. These counts move charge from anions to cations, so they compare only between sites with like neighbours, and to about 0.03 electron. A positive imbalance makes Vzz more positive, but uneven p orbitals, which aren't counted, often outweigh it."]}, "run_times": {"this_property": ["r²SCAN+rVV10 single point with electric field gradients (16 atoms, 90 k-points, spin-polarised): 34 s on 16 vCPUs (Intel Xeon).", "r²SCAN+rVV10 single point (16 atoms, 90 k-points, spin-polarised): 32 s on 16 vCPUs (Intel Xeon).", "Together these used 18 vCPU-minutes."]}}